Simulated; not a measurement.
{"formula": "C11H9Cl2NO2", "space_group": "P-1", "property": "electric field gradients and quadrupole couplings", "method": {"name": "r²SCAN+rVV10", "program": "dft", "known_error": "In our tests on 74 crystals, 83 quadrupole couplings of various elements lay typically 10% from the measured ones, and within 25% four times in five, though small ones can be far off."}, "notes": ["The gradients are for atoms at rest. Vzz is the tensor's principal value of largest size. A coupling is the size of eQVzz/h, for the isotope's tabulated quadrupole moment Q (Stone, IAEA, INDC(NDS)-0833, 2021). A site's number counts its element's sites in the structure's order.", "Our tests had no ²H, and no ¹⁴N in a molecule. Where water or a CH₃, NH₃ or NH₄ group turns, a measured coupling is an average, and can be far smaller.", "The remaining notes are on the crystal's structure and ground state.", "In a crystal of molecules, the gap in r²SCAN+rVV10 was typically 35 to 45% narrower than by G₀W₀ in our tests."], "values": {"sites": {"C1": {"Vzz_1e21_V_per_m2": 1.7, "asymmetry": 0.54}, "C2": {"Vzz_1e21_V_per_m2": -3.35, "asymmetry": 0.67}, "C3": {"Vzz_1e21_V_per_m2": 2.3, "asymmetry": 0.45}, "C4": {"Vzz_1e21_V_per_m2": 2.04, "asymmetry": 0.18}, "C5": {"Vzz_1e21_V_per_m2": 3.32, "asymmetry": 0.25}, "C6": {"Vzz_1e21_V_per_m2": 1.9, "asymmetry": 0.77}, "C7": {"Vzz_1e21_V_per_m2": 2.02, "asymmetry": 0.3}, "C8": {"Vzz_1e21_V_per_m2": 3.03, "asymmetry": 0.22}, "C9": {"Vzz_1e21_V_per_m2": 2.61, "asymmetry": 0.32}, "C10": {"Vzz_1e21_V_per_m2": -3.66, "asymmetry": 0.59}, "C11": {"Vzz_1e21_V_per_m2": -3.96, "asymmetry": 0.66}, "H1": {"Vzz_1e21_V_per_m2": 2.94, "asymmetry": 0.06, "isotope": "2H", "quadrupole_coupling_size_MHz": 0.203, "highest_NQR_line_MHz": 0.155}, "H2": {"Vzz_1e21_V_per_m2": 2.78, "asymmetry": 0.06, "isotope": "2H", "quadrupole_coupling_size_MHz": 0.192, "highest_NQR_line_MHz": 0.147}, "H3": {"Vzz_1e21_V_per_m2": 2.8, "asymmetry": 0.04, "isotope": "2H", "quadrupole_coupling_size_MHz": 0.194, "highest_NQR_line_MHz": 0.147}, "H4": {"Vzz_1e21_V_per_m2": 2.9, "asymmetry": 0.1, "isotope": "2H", "quadrupole_coupling_size_MHz": 0.201, "highest_NQR_line_MHz": 0.156}, "H5": {"Vzz_1e21_V_per_m2": 2.86, "asymmetry": 0.05, "isotope": "2H", "quadrupole_coupling_size_MHz": 0.198, "highest_NQR_line_MHz": 0.151}, "H6": {"Vzz_1e21_V_per_m2": 2.85, "asymmetry": 0.08, "isotope": "2H", "quadrupole_coupling_size_MHz": 0.197, "highest_NQR_line_MHz": 0.152}, "H7": {"Vzz_1e21_V_per_m2": 2.88, "asymmetry": 0.05, "isotope": "2H", "quadrupole_coupling_size_MHz": 0.199, "highest_NQR_line_MHz": 0.152}, "H8": {"Vzz_1e21_V_per_m2": 2.71, "asymmetry": 0.05, "isotope": "2H", "quadrupole_coupling_size_MHz": 0.187, "highest_NQR_line_MHz": 0.143}, "H9": {"Vzz_1e21_V_per_m2": 2.86, "asymmetry": 0.05, "isotope": "2H", "quadrupole_coupling_size_MHz": 0.198, "highest_NQR_line_MHz": 0.151}, "O1": {"Vzz_1e21_V_per_m2": -14.1, "asymmetry": 0.06, "isotope": "17O", "quadrupole_coupling_size_MHz": 8.7, "highest_NQR_line_MHz": 2.61}, "O2": {"Vzz_1e21_V_per_m2": 18.4, "asymmetry": 0.48, "isotope": "17O", "quadrupole_coupling_size_MHz": 11.4, "highest_NQR_line_MHz": 3.28}, "N": {"Vzz_1e21_V_per_m2": -11.8, "asymmetry": 0.76, "isotope": "14N", "quadrupole_coupling_size_MHz": 5.85, "highest_NQR_line_MHz": 5.51}, "Cl1": {"Vzz_1e21_V_per_m2": 35.3, "asymmetry": 0.09, "Vzz_axis": "towards a neighbouring C", "isotope": "35Cl", "quadrupole_coupling_size_MHz": 69.7, "highest_NQR_line_MHz": 34.9}, "Cl2": {"Vzz_1e21_V_per_m2": 34.9, "asymmetry": 0.11, "Vzz_axis": "towards a neighbouring C", "isotope": "35Cl", "quadrupole_coupling_size_MHz": 69.0, "highest_NQR_line_MHz": 34.5}}}, "structure": {"cell": {"a": 6.4, "b": 7.38, "c": 11.879, "alpha": 95.75, "beta": 100.51, "gamma": 102.67}, "sites": [["C", "2i", 0.0183, 0.3638, 0.3118], ["C", "2i", 0.0267, 0.7234, 0.5927], ["C", "2i", 0.108, 0.2568, 0.9438], ["C", "2i", 0.1412, 0.0675, 0.9134], ["C", "2i", 0.1559, 0.6576, 0.7832], ["C", "2i", 0.2158, 0.2186, 0.8422], ["C", "2i", 0.2342, 0.8291, 0.5916], ["C", "2i", 0.2376, 0.4692, 0.3096], ["C", "2i", 0.3639, 0.7616, 0.7841], ["C", "2i", 0.4, 0.8475, 0.6882], ["C", "2i", 0.4521, 0.2992, 0.8625], ["H", "2i", 0.0005, 0.9564, 0.8707], ["H", "2i", 0.0551, 0.7204, 0.0788], ["H", "2i", 0.1253, 0.5934, 0.8585], ["H", "2i", 0.1227, 0.2134, 0.7557], ["H", "2i", 0.2146, 0.3477, 0.019], ["H", "2i", 0.2647, 0.897, 0.5176], ["H", "2i", 0.2699, 0.023, 0.968], ["H", "2i", 0.3695, 0.4841, 0.3847], ["H", "2i", 0.4941, 0.7778, 0.8594], ["O", "2i", 0.4152, 0.6937, 0.0499], ["O", "2i", 0.4961, 0.6296, 0.2345], ["N", "2i", 0.2727, 0.5395, 0.2185], ["Cl", "2i", 0.1766, 0.2973, 0.53], ["Cl", "2i", 0.3418, 0.015, 0.31]], "relaxed_in": "r²SCAN+rVV10", "starting_structure": "a measured one from the Crystallography Open Database"}, "ground_state": {"method": "r²SCAN+rVV10", "program": "dft", "energy_above_hull_meV_per_atom": 382, "magnetic_order": "none"}, "notes_on_the_results": {"notes": ["By Löwdin's projections, Cl1's p orbital along the axis of Vzz holds 1.27 electrons, and the two across it 1.93 each on average; Cl2's p orbital along the axis of Vzz holds 1.28 electrons, and the two across it 1.93 each on average. These counts move charge from anions to cations, so they compare only between sites with like neighbours, and to about 0.03 electron. In our tests such counts followed large changes of a gradient, but not always those of about 10%."]}, "run_times": {"this_property": ["r²SCAN+rVV10 single point with electric field gradients (50 atoms, 84 k-points): 25 s on 16 vCPUs (AMD EPYC).", "r²SCAN+rVV10 single point (50 atoms, 84 k-points): 38 s on 16 vCPUs (AMD EPYC).", "Together these used 17 vCPU-minutes."]}}